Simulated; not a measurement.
{"material": "amorphous Si₂₉S₇₁", "nominal_atomic_percent": {"S": 71.0, "Si": 29.0}, "how_its_cells_were_made": "A learned potential (a NEP) cooled 6 melts of about 100 atoms (starting temperature 1200 K) at 0.7 K/ps, under 0.3 GPa, and another, PET-MAD, annealed them. VASP, in r²SCAN+rVV10 without spin, then relaxed each glass's atoms and volume at 0 K. The melts were cooled under a load, which was chosen to bring six trial glasses near their measured densities. So fast a quench leaves more disorder than a real glass has, and the composition may really crystallise or unmix.", "cells": 6, "density": {"method": "The volume that VASP's r²SCAN+rVV10 gave after the learned potential's quench.", "known_error": "It was about 4% under the measured density in 32 chalcogenide glasses and films.", "g_per_cm3": 1.78}, "thermal_conductivity": {"method": "Calculated by the harmonic theory of Allen and Feldman, in r²SCAN+rVV10 without spin, by our plane-wave PAW DFT code. That relaxed each cell's atoms again at its volume, to 0.003 eV/Å, and found its force constants by perturbation theory, at 300 eV and Γ. They were interpolated to 4×4×4 wavevectors, with the long-ranged forces of the Born charges. A mode's diffusivity sums its couplings to the others by the heat flux, and we gave that sum's delta function a Gaussian's standard deviation of 0.77 to 0.8 meV, which is four spacings of the lower half of the modes. The modes have Bose–Einstein statistics, and the structure is frozen at every temperature. Anharmonicity, the long free paths of sound waves, any electrons' heat and a film's interfaces are left out.", "known_error": "It usually reads low, and it failed its check on changes. For about 35 chalcogenide glasses and films at room temperature, it gave a median of about 0.75 of the measured value, and 0.6 to 1.15 for eight in ten. Most bulk selenides read about 0.7, as did Ge₂Sb₂Te₅, the best-measured film, while one laboratory's films and two Te-rich glasses mostly read high. It followed the changes among bulk Ge–Ga–Se glasses, but among like tellurides it did worse than assuming none. Other temperatures are unchecked, and many such glasses soften or crystallise below 600 K.", "numerical_tests": "In tests on about ten chalcogenide cells, another k-point moved the value at 300 K by up to 4%, and the recommended 500 eV by about 1% at most. Leaving out the Born charges' forces lowered it by 2 to 6%. VASP's force constants, with our own sum, gave 7% more in one cell. Twice the atoms moved GeSe₂'s by −1 ± 3%.", "cautions": ["Some of these results are doubtful; see the notes after them."], "at_300_k_w_per_m_k": 0.232, "its_standard_error_over_the_cells": 0.008, "by_cell_at_300_k_w_per_m_k": {"1": 0.253, "2": 0.239, "3": 0.222, "4": 0.247, "5": 0.202, "6": 0.23}, "thermal_diffusivity_at_300_k_mm2_per_s": 0.198, "by_temperature_w_per_m_k": {"100 K": 0.163, "150 K": 0.192, "200 K": 0.211, "250 K": 0.224, "300 K": 0.232, "400 K": 0.243, "500 K": 0.248, "600 K": 0.252}, "notes_on_the_results": {"cautions": ["In cells 1, 2, 3 and 5, some interpolated modes away from Γ are imaginary, and are left out.", "In cell 5, halving or doubling the Gaussian changes the value at 300 K by 12%."]}}, "minimum_thermal_conductivity": {"method": "Cahill and Pohl's formula, for comparison, with the speeds of sound from Voigt's averages of VASP's r²SCAN+rVV10 elastic constants. For those a learned potential proposed how the ions follow a strain.", "known_error": "It reads high. For about 35 chalcogenides, the value at 300 K was a median 1.3 times the measured one, and 1.1 to 2.1 for eight in ten. Such cells' Young's moduli average about 14% under the measured ones, so the speeds are probably a little low.", "longitudinal_and_transverse_speeds_km_per_s": [2.61, 1.39], "at_300_k_w_per_m_k": 0.31, "at_high_temperature_w_per_m_k": 0.32}, "thermodynamics": {"method": "Our harmonic sums over the same r²SCAN+rVV10 modes of our DFT code, at constant volume.", "known_error": "They weren't checked against measurements. They leave out anharmonicity, expansion, the glass transition and the configurational entropy.", "heat_capacity_j_per_g_k": {"100 K": 0.336, "150 K": 0.457, "200 K": 0.549, "250 K": 0.614, "300 K": 0.66, "400 K": 0.715, "500 K": 0.745, "600 K": 0.762}, "vibrational_entropy_at_300_k_j_per_k_and_mole_of_atoms": 26.5, "zero_point_energy_mev_per_atom": 54.7}, "vibrations": {"method": "Our sums over the same harmonic r²SCAN+rVV10 modes and Allen–Feldman diffusivities of our DFT code, with the cells pooled. A participation ratio is 1 where all atoms share a mode's energy equally.", "known_error": "They weren't checked against measurements. In four cells of various glasses, VASP's wavenumbers agreed within about 5 cm⁻¹ (root mean square). So small a cell describes the lowest band poorly, and overstates a localised mode's participation ratio.", "columns": ["per cent of the modes", "their mean diffusivity in mm²/s", "per cent of the conductivity at 300 K", "their mean participation ratio at Γ", "per cent of the infrared intensity at Γ, by the Born charges of every cell"], "by_wavenumber_per_cm": {"0 to 50": [7.7, 0.502, 23.9, 0.46, 0.0], "50 to 100": [10.3, 0.318, 20.1, 0.41, 0.1], "100 to 150": [11.9, 0.233, 16.7, 0.4, 0.4], "150 to 200": [11.4, 0.216, 14.3, 0.43, 0.9], "200 to 250": [9.9, 0.137, 7.6, 0.37, 1.5], "250 to 300": [4.3, 0.089, 2.1, 0.25, 0.4], "300 to 350": [1.7, 0.037, 0.3, 0.23, 0.2], "350 to 400": [6.1, 0.06, 1.7, 0.18, 1.4], "400 to 450": [10.3, 0.027, 1.3, 0.12, 7.2], "450 to 500": [6.6, 0.136, 3.6, 0.15, 53.9], "500 to 550": [6.8, 0.181, 4.6, 0.19, 16.8], "550 to 600": [8.9, 0.096, 2.9, 0.21, 13.5], "600 to 650": [4.1, 0.07, 0.9, 0.16, 3.7]}}, "dielectric_response": {"method": "Perturbation theory in r²SCAN+rVV10 by our DFT code, on one shifted k-point, with the ions' part from the harmonic modes at Γ. One soft mode can dominate that part in a cell, so these are medians over every cell.", "known_error": "These weren't checked against measurements, and defect levels in a quenched cell's gap can inflate them. In 99 chalcogenide cells the electronic constant was a median 6% above that of a method in VASP, and the static one 9%.", "electronic_dielectric_constant": 3.49, "static_dielectric_constant": 4.41, "mean_born_charges_e": {"S": -0.95, "Si": 2.33}}, "run_times": ["r²SCAN+rVV10 relaxation, perturbation theory with a field and Allen–Feldman sums in our DFT code, 6 runs (100 atoms): 361 to 534 s each on 16 vCPUs (AMD EPYC)."]}